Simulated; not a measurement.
{"formula": "MoTe2", "space_group": "P6_3/mmc", "property": "point defect", "of": {"defect": "Te vacancy"}, "method": {"name": "r²SCAN+rVV10 supercell at one k-point, searched from several starting structures in PBEsol, corrected for its size, and set against HSE06's band edges, with the energies of the states that are stable or nearly so from a larger supercell of 114 atoms", "program": "VASP 6.6.1, with our DFT code for the band edges and the permittivity, our DFT code for the search for higher spins, and pydefect 0.10.1 for the correction", "known_error": "Seven anion vacancies' levels were 0.6 eV from measured ones on average; formation energies were 0.5 eV off for Schottky and Frenkel pairs, nearly all in halides, and a like calculation of neutral oxygen vacancies was 0.8 eV off; those tests had no larger supercell."}, "notes": ["Charges from +2 to −2 were calculated, in a supercell of 54 atoms whose images lie 10.6 Å apart. There, at one mean-value k-point, away from Γ, VASP relaxed twelve defect structures with PBEsol, and then, with r²SCAN+rVV10, the best at each charge that the defect held. A relaxation stops, often at its first step in the second functional, once it is predicted to gain under 4 meV more in the first or 8 meV in the second, and that gain is counted. One that runs out of steps may have up to 50 meV left. The size correction (after Kumagai and Oba) uses a static permittivity of 9 to 20 by axis.", "The remaining notes are on the crystal's structure and ground state.", "Without spin–orbit coupling, a narrow gap in r²SCAN+rVV10 of a compound of Sb, Te, Hg or Tl can be too wide as well as too narrow."], "caution": "Some of these results are doubtful; see the notes after them.", "values": {"host_band_gap_eV": 1.19, "stable_charges": [0, -1], "transition_levels": [{"charges": "0/-1", "above_valence_band_eV": 0.85, "below_conduction_band_eV": 0.33}], "formation_energy_with_fermi_level_at_valence_band_top_eV": {"0": 2.4, "-1": 3.26, "-2": 4.63}, "formation_energy_with_fermi_level_in_mid_gap_eV": 2.4, "growth_for_these_energies": {"favours_the_defect": "most", "chemical_potentials_from_elements_at_0_K_eV": {"Te": -0.36}, "in_equilibrium_with": ["solid Mo₃Te₄ from the Materials Project"]}, "opposite_growth": {"chemical_potentials_from_elements_at_0_K_eV": {"Te": 0.0}, "in_equilibrium_with": ["elemental Te"], "adds_to_formation_energy_eV": 0.36}, "unpaired_electrons": {"0": 0, "-1": 1}, "capture_of_a_carrier": {"charge_before": -1, "captures": "hole", "zero_phonon_line_eV": 0.85, "relaxation_energy_eV": 0.09, "mean_phonon_energy_meV": null, "huang_rhys_factor": null, "classical_barrier_to_nonradiative_capture_eV": null, "emission_peak_if_radiative_eV": 0.77, "emission_width_at_300_K_eV": 0.16}}, "structure": {"cell": {"a": 3.542, "c": 14.18}, "sites": [["Mo", "2c", "1/3", "2/3", 0.25], ["Te", "4f", "1/3", "2/3", 0.6234]], "relaxed_in": "r²SCAN+rVV10", "starting_structure": "a measured one from the Crystallography Open Database"}, "ground_state": {"method": "r²SCAN+rVV10", "program": "our DFT code", "energy_above_hull_meV_per_atom": 0, "magnetic_order": "none"}, "notes_on_the_results": {"notes": ["Aligned by the mean electrostatic potential, HSE06's valence-band top lies 0.22 eV below r²SCAN+rVV10's, and its conduction-band bottom 0.11 eV above r²SCAN+rVV10's, whose gap is 0.86 eV with the supercell's settings. These values leave out spin–orbit coupling, which narrows the ground state's gap by 0.02 eV. Unless it is said below, a deep level stays put while those edges move, so its depth changes by that edge's shift.", "With r²SCAN+rVV10, VASP also relaxed the states that are stable or nearly so in a larger supercell, of 114 atoms whose images lie 15.4 Å apart, and corrected them likewise. That changed their energies by −0.14 eV at 0, −0.13 eV at −1 and −0.24 eV at −2. The results include those changes, while the structures, the relaxation that follows a capture and any other state's energy are the first cell's. Counting from the valence-band top, the first cell alone gave (0/−1) at 0.85 eV. A still larger cell might move the formation energy by up to as much again, either way.", "At a charge of 0, its 3 nearest Mo (at first 2.72 Å away) move about 0.05 Å inwards. At a charge of −1, with one unpaired electron and 83% of the atoms' spin on three Mo, its 3 nearest Mo (at first 2.72 Å away) move about 0.05 Å inwards.", "Where a closed shell's last filled and first empty orbitals lay close in energy and were at least partly localised, our DFT code relaxed it in r²SCAN+rVV10 both without spin and as a triplet, in the first supercell. For the charge of −2, where they lay 0.20 eV apart, the triplet was then relaxed in VASP too, and there it lies 0.02 eV lower than the closed shell once the spread carriers have moved with the band edges (0.13 eV lower before), and so takes its place. So the spin at −2 is unsure in r²SCAN+rVV10. The spins' order may differ in the larger supercell, where they weren't compared. No state with opposed spins and no net moment was sought.", "At a charge of −1 the defect can capture a hole from the valence-band top, which frees 0.85 eV. The atoms then move, by 1.9 amu^½ Å in mass-weighted distance, and give 0.09 eV to phonons, so the emission peaks at 0.77 eV. They relax too little within the cell for the phonons' energy to be told from noise, but by a classical estimate the band is 0.16 eV wide at half its height at 300 K. As it came, that energy is 18 meV, for a Huang–Rhys factor of 4.9, which is only for information. The two states' parabolas cross 1.7 eV up, which is the classical barrier to capture without light. Any error in HSE06's gap passes into these energies. With so little relaxation the barrier can't be told from noise either. In our tests in GaN, this method's emission peaks were 0.15 to 0.9 eV too low.", "At a charge of −2, where it isn't stable, the last carriers may be the band's own, which only so small a cell holds near the defect."]}, "run_times": {"this_property": ["Our DFT code, r²SCAN single point, 2 runs (6 atoms): 9 s (363 k-points) and 11 s (98 k-points) on 4 vCPUs.", "Our DFT code, r²SCAN single point with band energies, 3 runs (6 atoms): from 5 s (243 k-points, bands at 14 k-points) to 10 s (243 k-points, bands at 91 k-points) on 4 vCPUs, summing to 21 s.", "Our DFT code, HSE06 single point with band energies (6 atoms, 128 k-points, bands at 3 k-points): 39 s on 16 vCPUs (AMD EPYC).", "Our DFT code, HSE06 single point (6 atoms, 128 k-points): 21 s on 16 vCPUs (AMD EPYC).", "Our DFT code, r²SCAN DFPT Γ-point phonons, permittivity and Born charges with their ground state (6 atoms, 243 k-points, 243-point k-mesh for the density and further k-points of its own for the field's response): 24 s on 16 vCPUs (AMD EPYC).", "pydefect, finite-size charge corrections, 16 runs: 2 to 4 s each on 4 vCPUs, summing to 40 s.", "Our DFT code, r²SCAN+rVV10 relaxation of a supercell's atoms, to compare its spins, 2 runs (53 atoms, 1 k-point): 52 s (2 steps) and 3.3 min (spin-polarised, 4 steps) on 4 vCPUs (Intel Xeon).", "Its runs, timed or not, include those on the perfect crystal, and any on an element, but not those behind its hull of competing phases."]}}